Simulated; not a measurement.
{"formula": "Rb2P3", "space_group": "Fmmm", "property": "Bader charges", "method": {"name": "r²SCAN+rVV10, with Bader's analysis of the density", "program": "our DFT code", "known_error": "In our tests on over 100 crystals, our DFT code's and VASP's mean charges of an element differed by 0.01 e in the median, and by about 0.3 e at most, in perchlorates, where our DFT code's match a calculation with all the electrons."}, "notes": ["A Bader charge is not an oxidation state: in a salt it's usually smaller, and in an alloy it also counts how the atoms share the space.", "Our own script averages the atoms' charges, and gives any maximum of the density on a bond between two like atoms of a non-metal or metalloid to those atoms."], "caution": "The crystal's structure or ground state is in some doubt; see the notes after the results.", "structure": {"cell": {"a": 8.931, "b": 9.609, "c": 14.53}, "sites": [["Rb", "8f", 0.25, 0.25, 0.25], ["Rb", "8h", 0, 0.22, 0], ["P", "8i", 0, 0, 0.3508], ["P", "16n", 0.2083, 0, 0.4259]], "relaxed_in": "r²SCAN+rVV10", "starting_structure": "a measured one from the Crystallography Open Database"}, "values": {"mean_charges_e": {"Rb": 0.78, "P": -0.52}, "mean_basin_volumes_Å3": {"Rb": 29.4, "P": 31.9}}, "ground_state": {"method": "r²SCAN+rVV10", "program": "our DFT code", "energy_above_hull_meV_per_atom": 0, "magnetic_order": "none"}, "notes_on_the_results": {"notes": ["The remaining notes are on the crystal's structure and ground state.", "At its size, the gap in r²SCAN+rVV10 is typically 20 to 40% too narrow, by our tests, and can be under half the real one."]}, "run_times": {"this_property": ["Our DFT code, r²SCAN+rVV10 single point with Bader charges (10 atoms, 147 k-points): 21 s on 4 vCPUs (AMD EPYC)."]}}